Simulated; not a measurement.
{"subject": "A step of wet etching: the Si–Si bond of Si(SiH₃)F₂–SiH₃, attacked in water by H₂O₂ with HF, as an oxidant, with 3 further water molecules", "context": "The cluster is a free molecule that stands for one site of silicon, with no lattice to hold it. The etchant is met in mixtures of HF and H₂O₂. Clusters and etchants are crossed systematically, so this needn't be a workable etch, and one step's rate isn't a film's etch rate.", "cluster_smiles": "F[Si:1](F)([SiH3])[SiH3:2]", "etchant_smiles": "[OH:3][OH:4].F", "numbered_atoms": "1 is the centre, 2 leaves it, and 3 or an atom like it attacks, and parts from 4. Protons on N, O, S and halogens are free to move, so the names are of the starting forms.", "total_charge": 0, "method": {"search": "A learned potential (OrbMol-v2), with a correction for the solvent that we fitted to DFT, searched at random for the complexes, intermediates and saddles, with protons passing directly or by way of the other molecules. It kept only paths on which the named etchant breaks the named bond, though a water may bind the centre too, and which leave the cluster's other bonds whole. So an attack by another of the molecules, on another bond or on a capping group may be faster. Most of that search ran on a quicker network that we taught to copy the potential, which then refined the lowest. All structures are closed shells, so no path by way of radicals, or of the solid's own electrons and holes, was searched.", "structures_and_vibrations": "B3LYP-D4 in PySCF, in a C-PCM continuum of water with SMD's radii (but at least 2 Å for metals), then converged the lowest candidates, followed each saddle downhill to both its ends by relaxations in short steps, and gave the vibrations, by differences of its forces. Its basis is def2-SVP on H to F, and def2-TZVP on heavier atoms without the main groups' f functions, with diffuse functions on N, chalcogens and halogens. Every structure, vibration and energy here is from DFT or beyond. ", "energies": "Final energies are single points by PySCF, in the def2-TZVPD basis with density fitting, in SMD's continuum of water at 25 °C, with SMD18's radii for Br and I and at least 2 Å for each metal. Elements past Kr have def2's scalar-relativistic core potentials, and there is no other relativity, no spin–orbit coupling and no counterpoise correction. The second continuum is C-PCM, with 1.2 times the van der Waals radii (1.32 Å for H, and at least 2.4 Å for metals) and no surface tensions. The values in a vacuum are on the same structures. There most ions with two or more negative charges don't bind their last electrons, which only the basis holds in. CCSD(T) is a composite estimate of its basis limit in a vacuum, with ωB97M-V's solvation energy added: Hartree–Fock in quadruple zeta, MP2's correlation extrapolated from triple and quadruple zeta (both by PySCF), and Psi4's DLPNO-CCSD(T) less its local MP2 in triple zeta, with its normal cut-offs, but for a tight one on pairs and looser ones on triples. The bases are jun-cc-pV(n+d)Z for H, B to F and Al to Cl, cc-pwCVnZ for the d block, and aug-cc-pwCVnZ less its highest diffuse shell for the heavier p block, with core potentials from Cu on. The d block's outer cores and the heavier p block's d shells are correlated, and other cores are frozen. On 14 small reactions of ours, the local approximation was 0.014 eV (0.6% of their mean size) from canonical CCSD(T) on average, and at most 0.04 eV (3%), and bound every complex a little too weakly.", "charges_and_bond_orders": "Charges, Wiberg's bond orders (both in intrinsic atomic orbitals) and frontier levels are ωB97M-V's in SMD. Atoms are numbered by their lines in that point's own structure, and angles are in degrees.", "free_energies": "A free energy adds to each method's energy the zero-point and thermal terms of a rigid rotor and harmonic oscillator, with Grimme's free-rotor entropy for soft modes, at 1 mol/L. Each state is the lowest arrangement that was found for it, with no symmetry number or entropy of conformers, so values are for one bond. Changes of conformer and of hydrogen bonds, the moves of protons away from an intermediate's centre or within the reactants' and products' complexes, and a metal's uptake of water are all taken to be fast.", "barriers_and_rates": "The barrier is the largest rise in free energy along the path, from the separate reactants, their complex, or any intermediate that is reached before that rise's top. B3LYP-D4, with estimated thermal terms, judges which minima off the path are so reached. But where such a minimum seemed deep enough to raise the barrier, and its way in lay within about 30 kJ/mol of that top, ωB97M-V at 25 °C settles it for all methods. Every method's barrier is along the path that is lowest by ωB97M-V, which needn't be its own lowest. Rates are Eyring's, with no tunnelling or recrossing. The continuum is that of pure water at 25 °C at every temperature, which is a rough stand-in for a hot or concentrated bath, and its own entropy is counted in the energy. Bringing molecules together costs a gas's entropy here, so a barrier from the separate reactants probably grows too fast with temperature, by roughly 15 kJ/mol in 100 K, and these rates give no reliable activation energy."}, "known_errors": "These calculations missed their check against measurements, in every method. On 31 measured rates of molecules in water, ωB97M-V's barriers are 13 kJ/mol (17%) off on average, which is over a hundredfold in rate. It orders 49 of 53 clearly different pairs of molecules' rates rightly, but its differences are about as far off as the measured ones are large. Against 19 etch rates of Si, Ge and their compounds, each taken as one site's barrier, it's 27 kJ/mol (30%) off, and orders only 16 of 21 clear pairs rightly, so it doesn't predict selectivities. Its 22 activation energies are 30 kJ/mol (51%) too low on average. No molecule tested an oxidation, fluoride's attack on Si, or any bond of Si or Ge but Si–O, and nothing tested HfO₂, ZrO₂, a low-k film or any III–V compound but AlN. For Si–Si and Si–H bonds, ωB97M-V's barriers are 4 kJ/mol (5%) off on average against five etch rates of silicon, in baths with no oxidant. In our oxidations by peroxides, ωB97M-V is on average 14 kJ/mol (about 12% of the barrier) above CCSD(T) at 100 highest saddles whose O–O is over 1.7 Å, by up to 49, but on average level with it at 292 shorter ones. So a barrier with a long O–O is probably too high, and its choice between two mechanisms with unlike O–O lengths is unreliable. The products' complex is the lowest oxidised form that was found, which may lie further steps beyond the last saddle. In our own tests, three new searches in place of the one, with an earlier and less thorough way of following them up, moved 102 barriers by 4 kJ/mol (6%) on average, 13 of them by over 10, and by at most 26. Converging and vibrating the structures again in a triple-zeta basis on every atom moved 21 smaller cases' barriers by 1.2 kJ/mol (1.4%) on average, and by at most 4. The forces leave out the grid's response. Adding it, on a finer grid, moved 34 structures' free energies by 0.3 kJ/mol on average (0.4% of a typical barrier), and by at most 3.", "separate_reactants": {"about": "The zero of every level is the cluster alone at 1 mol/L, and the etchant together with its waters at 1 mol/L, each in the continuum. That leaves out the coming together of HF and H₂O₂ from a dilute bath, whose free energy is +10 kJ/mol by ωB97M-V at 1 mol/L, from three waters round each.", "cluster": {"centre": "Si2", "centre's_charge": 1.17, "centre's_neighbours": [{"atoms": "Si2–Si5", "group": "SiH₃, which leaves", "length_ang": 2.356, "bond_order": 0.94, "charge": 0.35}, {"atoms": "Si2–F1", "group": "F", "length_ang": 1.63, "bond_order": 0.62, "charge": -0.58, "hydrogen_bonds_accepted": 0, "angle_from_the_leaving_atom": 108}, {"atoms": "Si2–F3", "group": "F", "length_ang": 1.63, "bond_order": 0.62, "charge": -0.58, "hydrogen_bonds_accepted": 0, "angle_from_the_leaving_atom": 108}, {"atoms": "Si2–Si4", "group": "SiH₃", "length_ang": 2.356, "bond_order": 0.94, "charge": 0.35, "angle_from_the_leaving_atom": 120}], "highest_filled_eV": -9.652, "lowest_empty_eV": 0.825}, "etchant_with_its_waters": {"molecules": "H₂O₂ + HF + 3 H₂O", "highest_filled_eV": -10.851}}, "mechanism": "oxidation in several steps", "lowest_path_found": [{"point": "the reactants' complex", "molecules": "Si₃H₆F₂ + H₂O₂ + HF + 3 H₂O", "free_energy_at_25_C_kJ_per_mol": {"ωB97M-V": 26.0, "PBE0-D3(BJ)": 29.4, "r²SCAN-D4": 27.2, "LC-ωPBE-D3(BJ)": 27.4, "ωB97M-V in C-PCM": 27.6}, "energy_without_thermal_terms_by_ωB97M-V_kJ_per_mol": -24.6, "centre": "Si2", "centre's_charge": 1.14, "centre's_neighbours": [{"atoms": "Si2–Si5", "group": "SiH₃, which leaves", "length_ang": 2.356, "bond_order": 0.94, "charge": 0.35}, {"atoms": "Si2–F1", "group": "F", "length_ang": 1.639, "bond_order": 0.6, "charge": -0.59, "hydrogen_bonds_accepted": 0, "angle_from_the_leaving_atom": 106}, {"atoms": "Si2–F3", "group": "F", "length_ang": 1.639, "bond_order": 0.6, "charge": -0.57, "hydrogen_bonds_accepted": 1, "angle_from_the_leaving_atom": 109}, {"atoms": "Si2–Si4", "group": "SiH₃", "length_ang": 2.354, "bond_order": 0.94, "charge": 0.37, "angle_from_the_leaving_atom": 123}]}, {"point": "saddle 1", "what": "Between the two ends of its descents, Si2–O7 forms and H19 moves from O7 to O10.", "unstable_mode_per_cm": "474i", "that_mode_mostly_changes": ["O10–H19", "O7–H19"], "free_energy_at_25_C_kJ_per_mol": {"ωB97M-V": 37.3, "PBE0-D3(BJ)": 36.8, "r²SCAN-D4": 27.4, "LC-ωPBE-D3(BJ)": 36.1, "ωB97M-V in C-PCM": 44.4}, "energy_without_thermal_terms_by_ωB97M-V_kJ_per_mol": -11.6, "note": "By ωB97M-V, with the thermal terms, it lies under a neighbouring minimum, and so is no barrier from that side.", "centre": "Si2", "centre's_charge": 1.13, "centre's_neighbours": [{"atoms": "Si2–Si5", "group": "SiH₃, which leaves", "length_ang": 2.354, "bond_order": 0.93, "charge": 0.35}, {"atoms": "Si2–F1", "group": "F", "length_ang": 1.704, "bond_order": 0.49, "charge": -0.64, "hydrogen_bonds_accepted": 0, "angle_from_the_leaving_atom": 95}, {"atoms": "Si2–F3", "group": "F", "length_ang": 1.662, "bond_order": 0.57, "charge": -0.58, "hydrogen_bonds_accepted": 1, "angle_from_the_leaving_atom": 116}, {"atoms": "Si2–Si4", "group": "SiH₃", "length_ang": 2.358, "bond_order": 0.92, "charge": 0.33, "angle_from_the_leaving_atom": 126}, {"atoms": "Si2–O7", "group": "OH(O)", "length_ang": 2.011, "bond_order": 0.35, "charge": -0.43, "hydrogen_bonds_accepted": 0, "angle_from_the_leaving_atom": 89}], "other_changing_bonds": [{"atoms": "O7–H19", "length_ang": 1.186, "bond_order": 0.44}, {"atoms": "O10–H19", "length_ang": 1.24, "bond_order": 0.39}]}, {"point": "intermediate 1", "what": "an adduct", "molecules": "Si₃H₇O₂F₂⁻ + HF + H₃O⁺ + 2 H₂O", "free_energy_at_25_C_kJ_per_mol": {"ωB97M-V": 39.2, "PBE0-D3(BJ)": 39.0, "r²SCAN-D4": 28.2, "LC-ωPBE-D3(BJ)": 40.5, "ωB97M-V in C-PCM": 46.8}, "energy_without_thermal_terms_by_ωB97M-V_kJ_per_mol": -17.3, "centre": "Si2", "centre's_charge": 1.15, "centre's_neighbours": [{"atoms": "Si2–Si5", "group": "SiH₃, which leaves", "length_ang": 2.363, "bond_order": 0.9, "charge": 0.32}, {"atoms": "Si2–F1", "group": "F", "length_ang": 1.673, "bond_order": 0.56, "charge": -0.58, "hydrogen_bonds_accepted": 1, "angle_from_the_leaving_atom": 118}, {"atoms": "Si2–F3", "group": "F", "length_ang": 1.725, "bond_order": 0.47, "charge": -0.65, "hydrogen_bonds_accepted": 0, "angle_from_the_leaving_atom": 90}, {"atoms": "Si2–Si4", "group": "SiH₃", "length_ang": 2.354, "bond_order": 0.92, "charge": 0.33, "angle_from_the_leaving_atom": 127}, {"atoms": "Si2–O7", "group": "O(O)", "length_ang": 1.888, "bond_order": 0.43, "charge": -0.47, "hydrogen_bonds_accepted": 1, "angle_from_the_leaving_atom": 87}]}, {"point": "saddle 2", "what": "Between the two ends of its descents, Si5–O7 forms, Si2–Si5 breaks, O6–O7 breaks and H20 moves from O11 to O6.", "unstable_mode_per_cm": "368i", "that_mode_mostly_changes": ["O6–O7", "Si5–O7"], "free_energy_at_25_C_kJ_per_mol": {"ωB97M-V": 69.0, "PBE0-D3(BJ)": 55.4, "r²SCAN-D4": 23.7, "LC-ωPBE-D3(BJ)": 83.8, "ωB97M-V in C-PCM": 79.8}, "energy_without_thermal_terms_by_ωB97M-V_kJ_per_mol": 13.7, "centre": "Si2", "centre's_charge": 1.28, "centre's_neighbours": [{"atoms": "Si2–Si5", "group": "SiH₃, which leaves", "length_ang": 2.451, "bond_order": 0.71, "charge": 0.26}, {"atoms": "Si2–F1", "group": "F", "length_ang": 1.668, "bond_order": 0.55, "charge": -0.58, "hydrogen_bonds_accepted": 1, "angle_from_the_leaving_atom": 93}, {"atoms": "Si2–F3", "group": "F", "length_ang": 1.711, "bond_order": 0.48, "charge": -0.62, "hydrogen_bonds_accepted": 0, "angle_from_the_leaving_atom": 169}, {"atoms": "Si2–Si4", "group": "SiH₃", "length_ang": 2.368, "bond_order": 0.88, "charge": 0.29, "angle_from_the_leaving_atom": 96}, {"atoms": "Si2–O7", "group": "O(O)", "length_ang": 1.711, "bond_order": 0.67, "charge": -0.55, "hydrogen_bonds_accepted": 1, "angle_from_the_leaving_atom": 78}], "other_changing_bonds": [{"atoms": "Si5–O7", "length_ang": 2.67, "bond_order": 0.11}, {"atoms": "O6–O7", "length_ang": 1.596, "bond_order": 0.83}, {"atoms": "O6–H20", "length_ang": 1.535, "bond_order": 0.18}, {"atoms": "O11–H20", "length_ang": 1.031, "bond_order": 0.65}]}, {"point": "the products' complex", "molecules": "Si₃H₆OF₃⁻ + H₃O⁺ + 3 H₂O", "free_energy_at_25_C_kJ_per_mol": {"ωB97M-V": -540.8, "PBE0-D3(BJ)": -511.6, "r²SCAN-D4": -534.5, "LC-ωPBE-D3(BJ)": -528.5, "ωB97M-V in C-PCM": -531.7}, "energy_without_thermal_terms_by_ωB97M-V_kJ_per_mol": -608.4, "centre": "Si2", "centre's_charge": 1.6, "centre's_neighbours": [{"atoms": "Si2–Si5", "group": "SiH₃(O), which leaves", "length_ang": 3.044, "bond_order": 0, "charge": 1.01}, {"atoms": "Si2–F1", "group": "F", "length_ang": 1.643, "bond_order": 0.6, "charge": -0.59, "hydrogen_bonds_accepted": 0}, {"atoms": "Si2–F3", "group": "F", "length_ang": 1.75, "bond_order": 0.45, "charge": -0.62, "hydrogen_bonds_accepted": 1}, {"atoms": "Si2–Si4", "group": "SiH₃", "length_ang": 2.344, "bond_order": 0.9, "charge": 0.31}, {"atoms": "Si2–O7", "group": "O(Si)", "length_ang": 1.687, "bond_order": 0.65, "charge": -0.99, "hydrogen_bonds_accepted": 1}, {"atoms": "Si2–F8", "group": "F", "length_ang": 1.742, "bond_order": 0.46, "charge": -0.62, "hydrogen_bonds_accepted": 1}]}], "barrier": {"at_25_C_kJ_per_mol": {"ωB97M-V": 69.0, "PBE0-D3(BJ)": 55.4, "r²SCAN-D4": 28.2, "LC-ωPBE-D3(BJ)": 83.8, "ωB97M-V in C-PCM": 79.8}, "range_over_the_methods_kJ_per_mol": 55.6, "that_range_as_percent_of_ωB97M-V's_barrier": 81, "by_ωB97M-V_it_runs": "from the separate reactants to saddle 2", "its_parts_by_ωB97M-V_kJ_per_mol": {"energy_in_a_vacuum": 5.3, "the_continuum": 8.4, "zero_point_energy": 0.4, "thermal_enthalpy": -1.3, "minus_T_times_entropy": 56.2}, "the_same_rise_by_the_structures'_B3LYP-D4_kJ_per_mol": 59.1}, "rates": [{"celsius": 25, "barrier_by_ωB97M-V_kJ_per_mol": 69.0, "log10_of_the_rate_per_second_with_1_mol_per_L_of_etchant_with_its_parts_together": {"ωB97M-V": 0.7, "PBE0-D3(BJ)": 3.1, "r²SCAN-D4": 7.9, "LC-ωPBE-D3(BJ)": -1.9, "ωB97M-V in C-PCM": -1.2}}, {"celsius": 80, "barrier_by_ωB97M-V_kJ_per_mol": 79.7, "log10_of_the_rate_per_second_with_1_mol_per_L_of_etchant_with_its_parts_together": {"ωB97M-V": 1.1, "PBE0-D3(BJ)": 3.1, "r²SCAN-D4": 7.2, "LC-ωPBE-D3(BJ)": -1.1, "ωB97M-V in C-PCM": -0.5}}], "other_minima": [{"point": "intermediate 2", "what": "an adduct", "molecules": "Si₃H₆F₃⁻ + H₂O₂ + H₃O⁺ + 2 H₂O", "free_energy_at_25_C_kJ_per_mol": {"ωB97M-V": 14.9, "PBE0-D3(BJ)": 19.3, "r²SCAN-D4": 13.9, "LC-ωPBE-D3(BJ)": 17.1, "ωB97M-V in C-PCM": 30.7}, "energy_without_thermal_terms_by_ωB97M-V_kJ_per_mol": -45.9, "centre": "Si2", "centre's_charge": 1.19, "centre's_neighbours": [{"atoms": "Si2–Si5", "group": "SiH₃, which leaves", "length_ang": 2.353, "bond_order": 0.93, "charge": 0.32}, {"atoms": "Si2–F1", "group": "F", "length_ang": 1.669, "bond_order": 0.56, "charge": -0.58, "hydrogen_bonds_accepted": 1, "angle_from_the_leaving_atom": 116}, {"atoms": "Si2–F3", "group": "F", "length_ang": 1.714, "bond_order": 0.49, "charge": -0.65, "hydrogen_bonds_accepted": 0, "angle_from_the_leaving_atom": 95}, {"atoms": "Si2–Si4", "group": "SiH₃", "length_ang": 2.35, "bond_order": 0.93, "charge": 0.33, "angle_from_the_leaving_atom": 127}, {"atoms": "Si2–F8", "group": "F", "length_ang": 1.873, "bond_order": 0.35, "charge": -0.61, "hydrogen_bonds_accepted": 2, "angle_from_the_leaving_atom": 87}]}], "net_reaction": {"about": "That bond's reaction with the neutral reagent, between separate molecules in the continuum with no explicit water, each at 1 mol/L but for water, which is pure. The path's own products may differ from these, as by taking up water. Against eight measured equilibria, ωB97M-V's net reactions are 28 kJ/mol (109%) too favourable for the four in which HF replaces a borate's OH, and 6 (47%) off on average for the rest.", "smiles": "F[Si](F)([SiH3])[SiH3] + OO >> F[Si](F)([SiH3])O[SiH3] + O", "free_energy_at_25_C_kJ_per_mol": {"ωB97M-V": -549.8, "PBE0-D3(BJ)": -523.6, "r²SCAN-D4": -539.0, "LC-ωPBE-D3(BJ)": -538.9, "CCSD(T)": -560.7, "ωB97M-V in C-PCM": -552.3}, "energy_without_thermal_terms_by_ωB97M-V_kJ_per_mol": -565.6}, "other_saddles_or_held_points": {"about": "These are the structures' own B3LYP-D4 energies, with no thermal terms, above the reactants' complex. None is on the paths above.", "list": [{"between": ["the reactants' complex", "intermediate 2"], "is_a_saddle": false, "energy_kJ_per_mol": 6.9, "changing_bonds_ang": ["Si–F 3.28"]}]}, "starts_in_the_search": 8626, "series": ["Si–SiH₃, with F or SiH₃ on the centre, in which what changes is the number of SiH₃ groups on the centre", "Si(SiH₃)–SiH₃, with H or F on the centre, in which what changes is the number of F groups on the centre", "Si(SiH₃)–SiH₃, with OH or F on the centre, in which what changes is the number of F groups on the centre", "MF₂ with two M′H₃ groups, one of which leaves, in which what changes is the elements M and M′", "Si(SiH₃)F₂–SiH₃ with each etchant"], "structures_ang": {"the separate cluster": ["F 0.910 0.989 1.767", "Si 0.670 0.075 0.439", "F 2.112 -0.649 0.212", "Si 0.292 1.518 -1.384", "Si -0.909 -1.588 0.980", "H 1.452 2.432 -1.536", "H -0.944 2.298 -1.127", "H 0.124 0.700 -2.611", "H -2.196 -0.929 1.316", "H -0.420 -2.374 2.141", "H -1.090 -2.474 -0.197"], "the reactants' complex": ["F -2.959 1.535 -1.818", "Si -1.457 1.083 -1.338", "F -1.575 -0.547 -1.471", "Si 0.035 1.905 -2.963", "Si -1.299 1.655 0.942", "O 1.413 -0.971 -0.940", "O 1.191 0.412 -0.635", "F 1.177 -1.350 3.141", "O 2.262 0.718 1.750", "O -2.142 -2.341 0.714", "O 0.513 -2.506 1.169", "H 0.921 2.923 -2.347", "H 0.839 0.798 -3.534", "H -0.743 2.549 -4.055", "H -2.585 2.249 1.392", "H -0.217 2.654 1.115", "H -1.005 0.446 1.747", "H 2.314 -0.983 -1.311", "H 0.890 -2.002 0.410", "H 0.857 -1.872 2.281", "H 1.611 0.520 0.278", "H 1.920 0.006 2.336", "H -2.554 -3.185 0.472", "H -2.158 -1.810 -0.103", "H -0.474 -2.480 1.035", "H 3.224 0.594 1.733"], "saddle 1": ["F 2.419 1.782 1.351", "Si 1.348 1.063 0.237", "F 0.200 0.825 1.415", "Si 2.836 -0.716 -0.191", "Si 1.087 3.001 -1.074", "O -1.133 0.886 -1.182", "O 0.069 0.111 -0.989", "F -3.373 -2.157 -0.313", "O -3.311 0.164 0.318", "O -0.661 -2.105 -0.328", "O -0.166 -1.876 2.267", "H 3.226 -1.341 1.102", "H 4.061 -0.139 -0.809", "H 2.316 -1.776 -1.090", "H 0.796 2.706 -2.500", "H 2.348 3.789 -1.020", "H 0.001 3.864 -0.535", "H -1.276 0.819 -2.144", "H -0.316 -0.968 -0.681", "H -3.392 -1.174 -0.015", "H -3.131 0.273 1.266", "H -2.502 0.484 -0.151", "H -0.472 -2.134 0.657", "H -1.638 -2.204 -0.411", "H 0.672 -2.262 2.568", "H -0.009 -0.914 2.252"], "intermediate 1": ["F -0.737 0.964 -0.838", "Si 0.171 -0.219 -1.596", "F 0.239 0.752 -3.020", "Si -1.097 -1.906 -2.639", "Si 2.526 -0.104 -1.428", "O -1.136 -1.547 0.465", "O 0.198 -1.165 0.038", "F 1.365 -0.530 2.029", "O -0.085 1.501 2.754", "O -2.240 0.278 2.239", "O 0.077 3.071 0.751", "H -2.548 -1.567 -2.631", "H -0.935 -3.242 -2.007", "H -0.691 -2.035 -4.066", "H 2.924 1.318 -1.223", "H 3.107 -0.548 -2.724", "H 3.149 -0.914 -0.350", "H -1.020 -2.487 0.693", "H 0.981 3.359 0.548", "H 0.858 -0.806 1.158", "H 0.577 0.775 2.569", "H -1.008 1.040 2.608", "H -2.631 -0.176 3.002", "H -1.904 -0.436 1.646", "H -0.161 2.441 0.040", "H 0.020 2.183 1.984"], "saddle 2": ["F 0.172 -2.043 -0.716", "Si -0.991 -0.846 -0.697", "F -0.556 -0.363 -2.279", "Si -3.143 -1.498 -1.439", "Si -1.423 -1.150 1.696", "O 0.016 1.812 -1.012", "O -0.520 0.663 -0.043", "F 2.731 2.043 1.820", "O 0.361 2.204 2.088", "O 2.837 -1.137 -0.945", "O 2.522 1.379 -0.688", "H -3.086 -2.354 -2.656", "H -3.927 -0.276 -1.774", "H -3.891 -2.236 -0.385", "H -0.319 -0.830 2.646", "H -2.629 -0.397 2.148", "H -1.737 -2.600 1.876", "H -0.198 1.415 -1.883", "H 2.710 1.615 0.265", "H 1.525 1.586 -0.849", "H 1.702 2.110 1.985", "H -0.035 1.606 1.411", "H 2.655 0.358 -0.799", "H 3.206 -1.369 -1.812", "H 1.965 -1.575 -0.908", "H 0.053 1.883 2.951"], "the products' complex": ["F 0.023 1.284 -1.266", "Si -1.123 0.626 -0.288", "F -0.687 1.797 0.937", "Si -3.373 1.279 -0.248", "Si -0.559 -0.844 2.317", "O 3.216 0.056 -0.250", "O -0.522 -0.630 0.663", "F -1.509 -0.491 -1.568", "O 1.547 -1.790 -0.598", "O 2.060 2.005 1.226", "O 0.520 -1.688 -2.939", "H -4.237 0.085 -0.035", "H -3.747 1.867 -1.564", "H -3.696 2.275 0.807", "H -1.860 -0.379 2.848", "H 0.548 -0.112 2.972", "H -0.398 -2.296 2.553", "H 3.482 0.471 -1.086", "H 0.747 -1.473 -0.089", "H 1.082 1.982 1.168", "H 1.236 -1.817 -1.578", "H 2.263 -1.025 -0.489", "H 2.256 1.869 2.166", "H 2.780 0.779 0.282", "H -0.318 -1.286 -2.620", "H 0.271 -2.545 -3.319"], "intermediate 2": ["F 0.866 -1.781 -0.032", "Si 1.481 -0.573 -1.006", "F 2.229 -1.732 -2.023", "Si 3.476 0.420 -0.259", "Si 0.018 0.242 -2.658", "O -2.594 1.583 0.206", "O -1.391 2.360 0.132", "F 0.646 0.627 0.166", "O -2.229 -0.400 1.926", "O 0.123 0.111 2.750", "O -1.749 -2.485 0.538", "H 3.487 1.863 -0.628", "H 3.561 0.344 1.226", "H 4.708 -0.198 -0.821", "H -1.397 0.151 -2.193", "H 0.120 -0.488 -3.951", "H 0.300 1.679 -2.924", "H -2.744 1.289 -0.714", "H -0.669 1.682 0.165", "H 0.196 0.913 3.290", "H -2.091 -1.254 1.361", "H -2.418 0.341 1.274", "H -1.306 -0.182 2.342", "H 0.493 0.347 1.870", "H -2.283 -2.535 -0.271", "H -0.832 -2.325 0.235"]}, "run_times": ["search by a learned potential (OrbMol-v2) plus a model of solvation (26 atoms): 754 s on 32 vCPUs (AMD EPYC).", "convergence of saddles, with the descents to their ends, by B3LYP-D4 in C-PCM water, in PySCF, 5 runs (26 atoms): 644 to 1,676 s each on 8 vCPUs (AMD EPYC).", "relaxation of the lowest candidates by B3LYP-D4 in C-PCM water, in PySCF, 4 runs (26 atoms): 313 to 504 s each on 8 vCPUs (AMD EPYC).", "vibrations by B3LYP-D4 in C-PCM water, in PySCF, 6 runs (26 atoms): 717 to 1,549 s each on 16 vCPUs (AMD EPYC, Intel Xeon).", "def2-TZVPD single points in PySCF, in four functionals in SMD water, and in ωB97M-V also in C-PCM and a vacuum, 14 runs (3 to 26 atoms): 18 to 1,154 s each on 4 vCPUs (AMD EPYC).", "search by a learned potential (OrbMol-v2) plus a model of solvation, 3 runs (11 to 15 atoms): 17 to 381 s each on 16 vCPUs (AMD EPYC, Intel Xeon).", "relaxation of the lowest candidates by B3LYP-D4 in C-PCM water, in PySCF, 5 runs (3 to 15 atoms): 17 to 227 s each on 4 vCPUs (AMD EPYC).", "vibrations by B3LYP-D4 in C-PCM water, in PySCF, 5 runs (3 to 15 atoms): 7 to 336 s each on 4 vCPUs (AMD EPYC).", "search by a learned potential (OrbMol-v2) plus a model of solvation, 2 runs (3 to 4 atoms): 10 to 60 s each on 4 vCPUs (AMD EPYC)."]}